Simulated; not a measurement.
{"material": "amorphous SiO₂/largely crystalline HfO₂ with an oxide layer of Bi", "family": "dipole layers between amorphous silica and largely crystalline hafnia", "design": {"dopant": "Bi", "codopant": null, "share": 50}, "added_cations_1e14_per_cm2": {"Bi": 7.26}, "method": "Learned potentials made this structure. NEP89 quenched the two films, and PET-MAD relaxed them, and then, with every mass set to 25 u, melted the middle of the stack at 5000 K, held it at 3200 K for 4.5 ps, cooled it to 1400 K in 9 ps and then to 100 K, and relaxed it. r²SCAN at 500 eV (PAW, Γ point, dipole correction) then relaxed it for up to 12 steps, towards 0.12 eV/Å. Atoms tagged 0 stayed where the potentials put them, and those tagged 2 moved as one body. The undoped stacks' and crystalline oxides' values were calculated beforehand in the DFT code, with the same PAW files. A threshold shift is the vacuum step of a blank, which is the same stack with a layer of HfO₂, less this stack's.", "check_against_measurements": "This method missed its check: for six elements, differences between mean shifts were 0.32 V off, where 0.25 was allowed and predicting no change gives 0.44. That supports a large change's direction, and not its size. The other quantities are unchecked. No measured shift was compared for Bi.", "limits": "There is no silicon channel, gate metal or fixed charge, and the layer was put at the interface by hand. The potentials have no explicit long-range electrostatics. PET-MAD's energies favour large dipoles more than r²SCAN's do, so it probably exaggerates differences between layers. The slab's free faces can set its gap. The melt's height is fixed by an assumed volume for each oxide, which the added thickness mostly repeats.", "note": "This is one small glass. Its step scatters from glass to glass by 0.6 to 1.2 V, depending on the layer, so only the mean of many is a prediction. A state's shares are as the DFT code divides it among the atoms, and another division would give other shares.", "zero_of_the_shifts": "The blank only adds HfO₂ to HfO₂, which should shift nothing, yet its vacuum step lies 0.26 ± 0.05 V from that of the stack with no layer, for an unknown cause. So the zero of these shifts is unsure by about that much, and those from the blank were mostly more negative than the measured ones.", "threshold_shift_of_all_cells_V": {"mean": -0.673, "standard_error": 0.064, "cells": 128, "mean_from_the_stack_with_no_layer": -0.408}, "r2SCAN": {"vacuum_step_hafnia_less_silica_eV": -0.975, "slab_gap_eV": 3.872, "highest_filled_state_shares": {"Si": 0.01, "O": 0.87, "Hf": 0.03, "Bi": 0.09}, "lowest_empty_state_shares": {"Si": 0.02, "O": 0.47, "Hf": 0.06, "Bi": 0.46}, "threshold_shift_V": -1.0, "largest_force_left_eV_per_angstrom": 1.093, "dopants": {"Bi": {"effective_coordination_number": 3.8, "oxygen_bond_angstrom": 2.205, "share_of_its_oxygens_on_Si": 0.44, "share_of_its_oxygens_on_Hf": 0.6}}, "Si_O_Si_bridges": 41, "oxygens_on_one_Si": 14, "O_O_bonds": 0}, "structure_from_the_learned_potentials": {"cell_angstrom": [10.5, 10.5, 30.0], "elements": "Si Si O O O Si O Si Si O O Si O O Si O O O O O O Si O O Si Si Si Si O O O Si O O O O Si O Si O O O O O Si O O O Si O O Si O Si O O Si O O O Si O Si O O O O O Si O Si O O O O Hf O Hf O Hf O O Hf O Hf Hf O O Hf O O O Hf O Hf O Hf O O O Hf O Hf O Hf Hf O Hf O O O O O O O O O O O O Hf O O O O Hf Hf O O Hf O O O Hf Hf Hf O Hf O O Hf O O O Bi O O Bi O O Bi O O Bi O O Bi Bi O O O Bi Bi O", "tags": "01101100010001111011011010111101100111011111110010010011101000001100010021211111222212222112121221111122111221211121212122121212122221222111221111111111111111111111", "positions_angstrom": [[5.265, 9.789, 6.442], [7.543, 5.771, 9.528], [8.094, 2.039, 13.019], [4.364, 3.748, 6.846], [8.646, 5.214, 10.614], [2.076, 5.453, 12.177], [2.082, 4.79, 7.497], [4.171, 7.804, 8.455], [0.012, 1.104, 7.169], [1.594, 1.04, 12.632], [4.382, 6.175, 8.174], [0.307, 8.926, 6.177], [2.952, 1.602, 7.652], [7.405, 2.28, 10.402], [8.847, 9.265, 11.372], [10.416, 2.189, 19.638], [6.979, 7.036, 13.24], [5.263, 8.869, 7.819], [9.804, 2.877, 11.139], [9.057, 0.343, 11.134], [6.665, 4.502, 8.967], [3.504, 7.984, 11.351], [1.793, 2.941, 9.383], [0.81, 10.486, 6.28], [7.408, 0.933, 18.165], [8.231, 9.89, 6.414], [10.047, 8.573, 14.355], [6.419, 7.664, 11.834], [3.011, 4.112, 12.237], [1.136, 8.857, 14.428], [0.596, 0.721, 8.667], [6.202, 5.97, 14.275], [4.509, 9.604, 16.194], [3.448, 6.298, 5.806], [4.139, 8.991, 5.516], [7.236, 9.025, 11.58], [2.724, 0.253, 11.81], [4.221, 0.487, 12.379], [2.056, 1.378, 8.985], [2.802, 6.549, 11.231], [9.28, 8.367, 10.044], [7.186, 4.52, 18.916], [6.6, 6.728, 10.493], [4.874, 2.908, 13.709], [10.032, 4.345, 10.537], [2.498, 9.11, 11.901], [1.498, 8.148, 5.386], [10.365, 4.466, 8.973], [8.553, 1.858, 11.504], [6.758, 9.815, 5.755], [2.825, 8.132, 7.597], [6.197, 3.192, 9.86], [8.307, 6.558, 8.266], [2.994, 7.885, 5.989], [4.052, 8.353, 9.914], [2.737, 0.608, 10.214], [4.621, 3.973, 12.547], [8.932, 0.849, 6.805], [9.55, 8.763, 12.768], [9.318, 9.075, 5.488], [3.603, 5.219, 7.067], [0.397, 2.699, 7.058], [4.455, 2.186, 7.453], [5.073, 0.924, 6.616], [5.351, 3.719, 11.139], [0.653, 5.06, 11.479], [5.297, 2.321, 8.852], [10.45, 8.149, 7.595], [1.056, 3.74, 8.167], [4.867, 7.962, 12.232], [9.045, 8.014, 8.425], [8.076, 9.159, 7.847], [2.055, 5.712, 24.554], [5.567, 9.729, 21.019], [9.05, 5.712, 24.551], [0.077, 0.014, 16.879], [9.086, 9.886, 21.014], [3.671, 5.819, 20.333], [3.33, 1.297, 15.257], [0.337, 0.43, 20.509], [9.043, 2.902, 24.61], [2.049, 0.461, 24.56], [0.301, 1.753, 24.188], [0.305, 0.5, 22.605], [8.987, 3.481, 19.028], [9.057, 9.591, 23.091], [9.055, 0.463, 24.562], [0.3, 3.226, 22.802], [3.802, 7.001, 24.187], [2.147, 1.593, 20.52], [1.479, 1.44, 17.563], [5.552, 8.151, 24.614], [7.247, 5.751, 20.504], [5.548, 0.461, 24.547], [1.94, 8.498, 19.061], [7.31, 0.494, 22.604], [2.053, 4.339, 23.083], [9.025, 4.607, 20.893], [0.252, 4.686, 19.04], [4.373, 4.754, 18.59], [5.601, 3.062, 19.106], [6.245, 7.354, 19.914], [9.048, 4.337, 23.085], [7.288, 5.748, 22.604], [0.079, 6.205, 20.41], [3.936, 0.607, 20.505], [2.575, 6.509, 16.327], [5.545, 4.341, 23.087], [2.055, 2.904, 24.611], [9.292, 3.794, 17.109], [2.052, 8.154, 24.612], [8.78, 7.209, 20.471], [2.0, 9.637, 20.85], [5.234, 2.034, 20.678], [7.307, 8.472, 22.802], [7.617, 1.977, 19.421], [5.548, 5.709, 24.565], [1.916, 9.432, 17.081], [3.79, 0.492, 22.599], [2.362, 4.356, 20.628], [5.553, 9.583, 23.083], [5.545, 2.902, 24.611], [0.192, 9.851, 18.859], [3.803, 8.468, 22.794], [10.141, 4.012, 14.487], [3.797, 1.752, 24.18], [3.275, 0.52, 17.172], [3.799, 3.216, 22.786], [5.46, 4.762, 20.931], [7.302, 7.001, 24.188], [0.305, 8.472, 22.792], [0.307, 5.749, 22.599], [7.295, 3.222, 22.792], [1.787, 2.984, 19.047], [0.305, 7.005, 24.182], [2.054, 9.59, 23.085], [3.806, 5.745, 22.603], [7.351, 8.994, 20.425], [5.429, 6.552, 15.561], [1.858, 6.066, 13.637], [7.298, 1.755, 24.183], [9.057, 8.152, 24.614], [3.736, 2.132, 18.529], [7.121, 9.888, 18.639], [0.359, 5.561, 16.929], [9.444, 9.47, 15.546], [8.783, 0.981, 17.324], [8.71, 2.606, 15.249], [6.104, 1.674, 17.516], [0.086, 1.424, 15.263], [2.87, 7.785, 14.662], [1.956, 4.083, 17.204], [7.429, 4.948, 14.591], [9.172, 5.564, 13.434], [5.067, 5.37, 13.244], [1.943, 6.987, 20.668], [5.149, 0.905, 14.163], [5.229, 8.288, 17.701], [3.879, 9.892, 18.83], [9.722, 7.023, 14.798], [0.475, 7.179, 18.598], [3.842, 4.813, 16.508], [1.635, 2.406, 14.235], [3.6, 7.289, 18.804]]}, "structure_after_r2SCAN": {"cell_angstrom": [10.5, 10.5, 30.0], "elements": "Si Si O O O Si O Si Si O O Si O O Si O O O O O O Si O O Si Si Si Si O O O Si O O O O Si O Si O O O O O Si O O O Si O O Si O Si O O Si O O O Si O Si O O O O O Si O Si O O O O Hf O Hf O Hf O O Hf O Hf Hf O O Hf O O O Hf O Hf O Hf O O O Hf O Hf O Hf Hf O Hf O O O O O O O O O O O O Hf O O O O Hf Hf O O Hf O O O Hf Hf Hf O Hf O O Hf O O O Bi O O Bi O O Bi O O Bi O O Bi Bi O O O Bi Bi O", "tags": "01101100010001111011011010111101100111011111110010010011101000001100010021211111222212222112121221111122111221211121212122121212122221222111221111111111111111111111", "positions_angstrom": [[5.265, 9.789, 6.442], [7.552, 5.76, 9.513], [7.956, 1.869, 12.922], [4.364, 3.748, 6.846], [8.633, 5.182, 10.606], [2.014, 5.435, 12.21], [2.082, 4.79, 7.497], [4.171, 7.804, 8.455], [0.012, 1.104, 7.169], [1.827, 1.047, 12.535], [4.382, 6.175, 8.174], [0.307, 8.926, 6.177], [2.952, 1.602, 7.652], [7.394, 2.239, 10.324], [8.854, 9.196, 11.355], [10.717, 1.686, 19.385], [7.037, 6.849, 13.168], [5.263, 8.869, 7.819], [9.749, 2.831, 11.127], [9.056, 0.271, 11.084], [6.665, 4.502, 8.967], [3.529, 7.908, 11.384], [1.793, 2.934, 9.388], [0.81, 10.486, 6.28], [7.746, 0.468, 17.956], [8.231, 9.89, 6.414], [9.791, 8.396, 14.328], [6.443, 7.582, 11.829], [2.962, 4.094, 12.299], [0.837, 8.777, 14.815], [0.596, 0.721, 8.667], [6.304, 5.775, 14.199], [4.84, 9.172, 15.966], [3.448, 6.298, 5.806], [4.139, 8.991, 5.516], [7.253, 8.96, 11.634], [2.885, 0.182, 11.708], [4.453, 0.367, 12.079], [2.056, 1.378, 8.985], [2.806, 6.487, 11.262], [9.28, 8.318, 10.031], [7.462, 4.01, 18.652], [6.602, 6.717, 10.451], [4.768, 2.723, 13.614], [10.009, 4.297, 10.522], [2.56, 9.068, 11.946], [1.498, 8.148, 5.386], [10.365, 4.466, 8.973], [8.51, 1.777, 11.431], [6.758, 9.815, 5.755], [2.825, 8.132, 7.597], [6.195, 3.192, 9.843], [8.307, 6.558, 8.266], [2.994, 7.885, 5.989], [4.047, 8.293, 9.934], [2.771, 0.513, 10.115], [4.573, 3.883, 12.529], [8.932, 0.849, 6.805], [9.608, 8.623, 12.692], [9.318, 9.075, 5.488], [3.603, 5.219, 7.067], [0.397, 2.699, 7.058], [4.455, 2.186, 7.453], [5.073, 0.924, 6.616], [5.335, 3.696, 11.125], [0.649, 4.995, 11.429], [5.297, 2.321, 8.852], [10.45, 8.149, 7.595], [1.056, 3.74, 8.167], [4.9, 7.847, 12.252], [9.045, 8.014, 8.425], [8.076, 9.159, 7.847], [2.332, 5.196, 24.276], [5.842, 9.212, 20.738], [9.327, 5.196, 24.273], [0.355, -0.507, 16.482], [9.394, 9.359, 20.717], [3.975, 5.328, 20.068], [3.556, 0.796, 14.988], [0.629, -0.099, 20.206], [9.32, 2.386, 24.332], [2.326, -0.055, 24.282], [0.578, 1.237, 23.91], [0.582, -0.016, 22.327], [9.258, 2.937, 18.785], [9.334, 9.075, 22.813], [9.332, -0.053, 24.284], [0.578, 2.71, 22.524], [4.079, 6.485, 23.909], [2.445, 1.076, 20.18], [1.758, 0.908, 17.229], [5.829, 7.635, 24.336], [7.54, 5.238, 20.231], [5.825, -0.055, 24.269], [2.286, 7.986, 18.833], [7.587, -0.022, 22.326], [2.33, 3.823, 22.805], [9.321, 4.073, 20.608], [0.534, 4.171, 18.744], [4.632, 4.276, 18.35], [5.872, 2.571, 18.839], [6.556, 6.846, 19.669], [9.325, 3.821, 22.807], [7.565, 5.232, 22.327], [0.386, 5.676, 20.143], [4.218, 0.071, 20.271], [2.752, 6.091, 16.169], [5.822, 3.825, 22.809], [2.332, 2.388, 24.333], [9.512, 3.387, 16.876], [2.329, 7.638, 24.335], [9.096, 6.671, 20.206], [2.274, 9.129, 20.615], [5.463, 1.541, 20.389], [7.584, 7.956, 22.524], [7.856, 1.486, 19.251], [5.824, 5.193, 24.287], [2.296, 8.875, 16.728], [4.067, -0.024, 22.321], [2.621, 3.879, 20.338], [5.83, 9.067, 22.806], [5.822, 2.386, 24.333], [0.61, 9.362, 18.515], [4.08, 7.952, 22.516], [10.268, 3.648, 14.325], [4.074, 1.236, 23.903], [3.609, 0.086, 16.923], [4.076, 2.7, 22.508], [5.746, 4.248, 20.661], [7.578, 6.485, 23.911], [0.582, 7.956, 22.514], [0.584, 5.233, 22.322], [7.572, 2.706, 22.514], [2.06, 2.488, 18.763], [0.582, 6.489, 23.905], [2.331, 9.074, 22.807], [4.084, 5.229, 22.325], [7.638, 8.484, 20.17], [5.611, 6.346, 15.543], [1.641, 6.096, 13.611], [7.575, 1.239, 23.905], [9.334, 7.635, 24.336], [4.025, 1.728, 18.153], [7.474, 9.418, 18.399], [0.608, 5.121, 16.69], [9.053, 9.377, 15.37], [9.186, 0.65, 17.236], [8.914, 2.155, 15.15], [6.454, 1.192, 17.253], [0.288, 1.048, 15.038], [2.796, 7.772, 14.837], [2.211, 3.605, 16.893], [7.452, 4.679, 14.489], [9.252, 5.268, 13.422], [5.055, 5.23, 13.29], [2.249, 6.504, 20.392], [5.413, 0.741, 13.853], [5.626, 7.822, 17.376], [4.051, 9.433, 18.591], [9.532, 6.845, 14.777], [0.773, 6.675, 18.344], [4.082, 4.458, 16.295], [1.893, 2.191, 14.276], [3.959, 6.81, 18.528]]}, "run_times": ["melt and quench of 2 cells with the learned potential PET-MAD, 64 runs (164 atoms): 2,056 to 6,137 s each on 4 vCPUs (AMD EPYC, Intel Xeon).", "r²SCAN relaxation, 128 runs (164 atoms): 102 to 1,683 s each on 16 vCPUs (AMD EPYC, Intel Xeon).", "HSE06 single point, 4 runs (164 atoms): 392 to 1,036 s each on 16 vCPUs (AMD EPYC, Intel Xeon)."]}